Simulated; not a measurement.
{"formula": "Sc3Zn3O", "space_group": "Fd-3m", "property": "surface energy and work function", "of": {"face": "(1 0 0)", "terminations": ["4 Sc, with Sc at 0.74 Å beneath it as cut", "Sc, with 2 Zn at 0.23 Å beneath it as cut"]}, "method": {"name": "r²SCAN on a slab", "program": "dft", "known_error": "In our r²SCAN tests, work functions were 0.2 eV too low on average and up to 0.7 (37 faces of 16 crystals), and five elements' mean surface energies within 21% of measurement; compounds' are untested."}, "notes": ["The surface stress is rough: in our test on one face of a metal, it went from 0.8 to 1.9 N/m with the mesh and the thickness.", "The cut breaks 28.0 Sc–Zn (2.86 to 3.08 Å), 16.8 Sc–Sc (3.17 to 3.18 Å), 11.2 Zn–Zn (2.57 to 2.74 Å) and 5.6 Sc–O (2.24 Å) bonds per nm², for the two new faces together.", "The slab's two sides differ, so its energy and stress are their means, and any pair of numbers is in the order of the terminations.", "The slab is bare and stoichiometric. A learned potential (PET-OMat) chose its cut and starting positions, from which r²SCAN relaxed it, with its middle held. A reconstruction may have been missed, and no other thickness was tried."], "structure": {"origin_choice": 2, "cell": {"a": 11.955}, "sites": [["Sc", "48f", 0.4367, 0.125, 0.125], ["Zn", "16c", 0, 0, 0], ["Zn", "32e", 0.2061, 0.2061, 0.2061], ["O", "16d", 0.5, 0.5, 0.5]], "relaxed_in": "r²SCAN", "starting_structure": "a calculated one from the Alexandria database", "slab": {"atoms": 56, "thickness_A": 12.0, "surface_cell": {"a": 8.45, "b": 8.45, "gamma": 90.0}}}, "values": {"mean_surface_energy_J_per_m2": 1.65, "work_function_eV": [3.23, 3.7], "mean_tensile_surface_stress_averaged_over_directions_N_per_m": 1.3, "outer_atoms_move_out_from_slab_middle_A": [{"Sc": -0.04}, {"Sc": -0.19}]}, "ground_state": {"method": "r²SCAN", "program": "dft", "energy_above_hull_meV_per_atom": 0, "magnetic_order": "none"}, "notes_on_the_results": {"notes": ["Another cut of this face gives 1.75 J/m², as the mean of its two sides."]}, "run_times": {"this_property": ["The learned potential PET-OMat, first guess at the structure, which DFT may not use (28 atoms): 9 s on 4 vCPUs (AMD EPYC).", "The learned potential PET-OMat, screening and relaxations of candidate slabs, 4 runs: from 68 s (at most 112 atoms, 1 face) to 4.5 min (at most 112 atoms, 6 faces) on 16 vCPUs (AMD EPYC), summing to 9.5 min.", "r²SCAN relaxation in a fixed cell (56 atoms, 25 k-points, cell with vacuum, 6 steps): 3.7 min on 4 vCPUs (Intel Xeon 6975P-C).", "r²SCAN relaxation in a fixed cell, 3 runs (cell with vacuum): from 75 s (56 atoms, 25 k-points, 5 steps) to 3.5 min (56 atoms, 25 k-points, 7 steps) on 16 vCPUs, summing to 7.0 min.", "r²SCAN relaxation in a fixed cell (84 atoms, 20 k-points, cell with vacuum, 5 steps): 8 s on one H100 GPU.", "r²SCAN single point, 5 runs: from 2.4 min (56 atoms, 49 k-points, cell with vacuum) to 9.6 min (28 atoms, 560 k-points) on 4 vCPUs, summing to 27 min.", "r²SCAN single point, 3 runs (cell with vacuum): from 58 s (56 atoms, 49 k-points) to 1.7 min (84 atoms, 35 k-points) on 16 vCPUs (AMD EPYC), summing to 4.3 min.", "Together these used 7.6 vCPU-hours and 8 s of an H100.", "These runs were for 5 cuts of its faces together."]}}